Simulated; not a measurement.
{"property": "how strain changes a point defect's energies", "host": "B2 RuAl", "formula": "RuAl", "defect": "Zr on a site of Ru", "symbol": "Zr_Ru", "method": "Plane-wave PAW DFT, in a supercell of 128 sites with 6×6×6 k-points, Methfessel–Paxton smearing of 0.2 eV and the defect's own symmetry, at 0 K and without vibrations, dispersion or spin–orbit coupling. It started on that site and was rattled and relaxed, and no other site was searched. PBEsol relaxed the atoms to 0.005 eV/Å without strain, and to 0.01 at each strain of the series. r²SCAN and RPBE each moved the atoms again, without strain. Each method has its own lattice and elastic constants, and its cutoff's middle is 390 eV in PBEsol, 450 eV in r²SCAN and 390 eV in RPBE. Each relaxed cell was searched for lower electronic states of that symmetry. A strained one starts from the unstrained structure and magnetic order, so another form may come lower under strain. Dipoles come from the stress less the perfect supercell's, averaged over the defect's own symmetry.", "known_error": "On about 4×4×4 k-points the main method (PBEsol, or RPBE in Fe, Co and Ni) missed 63 measured volumes of solutes and vacancies in elemental metals by just over 25% of their mean size on average, with every clear sign right, which narrowly fails a mark that was set beforehand. It was worst in iron and for both vacancies that were checked, whose contractions came out about twice the measured ones. No compound was checked. The series' departures from straight lines depend on the k-mesh, and are unsure.", "definitions": "Strain and stress are positive in tension. The conventional cell's a lies along x and its b in the plane of x and y, and tensors are listed as xx, yy, zz, yz, xz and xy. The elastic dipole is minus the formation energy's slope in the strain, with the atoms' chemical potentials fixed. The relaxation volume is that energy's slope in the pressure, where 1 Å³ is 6.24 meV/GPa. It's the crystal's change of volume at a fixed number of sites. An atom's listed neighbours are only its nearest, and may leave out bonds that are over about a tenth longer. Under biaxial strain the crystal is a film on the named plane with a free face, and under uniaxial stress a bar along the named direction with free sides, both by linear elasticity.", "notes": [], "host_crystal": {"space_group": "Pm-3m", "a_b_c_Å": {"PBEsol": [2.976, 2.976, 2.976], "r²SCAN": [2.983, 2.983, 2.983], "RPBE": [3.021, 3.021, 3.021]}, "volume_per_atom_Å3": {"PBEsol": 13.18, "r²SCAN": 13.27, "RPBE": 13.79}, "bulk_modulus_GPa": {"PBEsol": 219, "r²SCAN": 221, "RPBE": 194}, "elastic_constants_in_PBEsol_GPa": {"C11": 337, "C12": 160, "C44": 136}}, "structure_in_PBEsol": {"point_group_within_0.04_Å": "m-3m", "in_words": "One Zr has 8 Al at 2.78 Å and 6 Ru at 2.86 Å, and lies on a site of Ru, which in the perfect crystal has 8 neighbours at a mean 2.58 Å.", "nearest_atoms_Å": ["Zr 0.00 0.00 0.00", "Al 1.60 1.60 1.60", "Al -1.60 1.60 1.60", "Al 1.60 1.60 -1.60", "Al -1.60 1.60 -1.60", "Al -1.60 -1.60 1.60", "Al 1.60 -1.60 1.60", "Al -1.60 -1.60 -1.60", "Al 1.60 -1.60 -1.60", "Ru 0.00 0.00 2.86", "Ru 2.86 0.00 0.00", "Ru -2.86 0.00 0.00", "Ru 0.00 0.00 -2.86", "Ru 0.00 2.86 0.00", "Ru 0.00 -2.86 0.00"]}, "Bader_charges_and_volumes_in_PBEsol": "Zr +1.10 e and 13.7 Å³; the perfect host's Al +1.95 e and 5.3 Å³; the perfect host's Ru -1.95 e and 21.1 Å³", "elastic_dipole_eV": {"PBEsol": [13.9, 13.9, 13.9, 0.0, 0.0, 0.0], "r²SCAN": [14.7, 14.7, 14.7, 0.0, 0.0, 0.0], "RPBE": [13.1, 13.1, 13.1, 0.0, 0.0, 0.0]}, "relaxation_volume_Å3": {"PBEsol": 10.1, "r²SCAN": 10.7, "RPBE": 10.9}, "slopes_of_the_formation_energy": {"meV_per_%_of_biaxial_strain": {"(0 0 1)": {"PBEsol": -146, "r²SCAN": -158, "RPBE": -140}}, "meV_per_%_of_strain_under_uniaxial_stress": {"[1 0 0]": {"PBEsol": -49, "r²SCAN": -54, "RPBE": -48}}}, "agreement_of_the_methods": "Each of the defect's volumes and slopes has 3 methods. Of the 3 that aren't close to zero, they agree on every sign, and their range is a median 12% of the largest size.", "series_in_PBEsol": {"hydrostatic_pressure": {"volume_change_%": [-1.5, 0.0, 1.5], "pressure_GPa": [3.41, 0.0, -3.17], "defect": {"change_in_formation_energy_meV": [210, 0, -206], "mean_distance_from_Zr_to_its_8_nearest_Al_Å": [2.764, 2.78, 2.797]}}, "biaxial_strain_on_(0 0 1)": {"strain_%": [-2.0, -1.0, 0.0, 1.0, 2.0], "stress_GPa": [-7.35, -3.56, 0.0, 3.35, 6.53], "volume_change_per_unit_strain": 1.05, "defect": {"change_in_formation_energy_meV": [286, 144, 0, -147, -293], "mean_distance_from_Zr_to_its_8_nearest_Al_Å": [2.756, 2.768, 2.78, 2.792, 2.805]}}, "uniaxial_stress_along_[1 0 0]": {"strain_%": [-1.0, 0.0, 1.0], "stress_GPa": [-2.4, 0.0, 2.28], "volume_change_per_unit_strain": 0.36, "defect": {"change_in_formation_energy_meV": [48, 0, -50], "mean_distance_from_Zr_to_its_8_nearest_Al_Å": [2.776, 2.78, 2.784]}}}, "run_times": ["PBEsol relaxation, in the DFT code (128 atoms): 55 s on 32 vCPUs (Intel Xeon).", "PBEsol relaxation and search for lower states of the perfect supercell, in the DFT code (128 atoms): 69 s on 32 vCPUs (AMD EPYC).", "PBEsol relaxation and search for lower states, in the DFT code (128 atoms): 271 s on 32 vCPUs (AMD EPYC).", "PBEsol relaxations and searches for lower states under strain of the perfect supercell, in the DFT code, 3 runs (128 atoms): 167 to 805 s each on 32 vCPUs (AMD EPYC).", "PBEsol relaxations and searches for lower states under strain, in the DFT code, 3 runs (128 atoms): 554 to 3,274 s each on 32 vCPUs (AMD EPYC, Intel Xeon).", "r²SCAN relaxation and search for lower states of the perfect supercell, in the DFT code (128 atoms): 114 s on 32 vCPUs (AMD EPYC).", "r²SCAN relaxation and search for lower states, in the DFT code (128 atoms): 596 s on 32 vCPUs (Intel Xeon).", "RPBE relaxation and search for lower states of the perfect supercell, in the DFT code (128 atoms): 80 s on 32 vCPUs (AMD EPYC).", "RPBE relaxation and search for lower states, in the DFT code (128 atoms): 313 s on 32 vCPUs (AMD EPYC)."]}